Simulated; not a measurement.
{"formula": "TaS3", "space_group": "C2/m", "property": "pair of antisites", "of": {"defect": "S and Ta on each other's sites", "ends_as": "another defect, in which an exchanged atom lies far from the site that it was given", "charge": 0}, "method": {"name": "r²SCAN+rVV10 supercell, relaxed in a fixed cell", "program": "dft", "known_error": "It wasn't checked against measurement; in seven tests a larger cell changed it by up to 0.34 eV, and may change it by more where the two atoms aren't neighbours or leave their sites."}, "notes": ["Two nearby atoms of unlike elements, from among S and Ta, were exchanged in a supercell of 72 atoms that repeats every 10.0 Å, and all atoms were relaxed in the fixed cell.", "An element's sites are numbered in the order in which the structure lists them.", "The values leave out spin–orbit coupling."], "caution": "Some of these results are doubtful; see the notes after them.", "values": {"energy_to_exchange_two_nearby_atoms_eV": 4.01}, "structure": {"cell": {"a": 20.056, "b": 3.348, "c": 15.172, "beta": 112.26}, "sites": [["Ta", "4i", 0.151, 0, 0.4506], ["Ta", "4i", 0.1512, 0, 0.951], ["Ta", "4i", 0.3276, 0, 0.7883], ["S", "4i", 0.1033, 0, 0.269], ["S", "4i", 0.1029, 0, 0.0849], ["S", "4i", 0.2741, 0, 0.592], ["S", "4i", 0.2689, 0, 0.2599], ["S", "4i", 0.2738, 0, 0.9316], ["S", "4i", 0.3804, 0, 0.1832], ["S", "4i", 0.3795, 0, 0.446], ["S", "4i", 0.4493, 0, 0.1091], ["S", "4i", 0.45, 0, 0.5889]], "relaxed_in": "r²SCAN+rVV10", "starting_structure": "a measured one from the Crystallography Open Database"}, "ground_state": {"method": "r²SCAN+rVV10", "program": "dft", "energy_above_hull_meV_per_atom": 0, "magnetic_order": "none"}, "notes_on_the_results": {"notes": ["The cheapest pair that stays exchanged is S6–Ta2 (2.52 Å), whose exchange takes 4.01 eV.", "The exchanged Ta ends 1.7 Å from the site that it was given, so the energy is that of what the swap turns into, and not of a plain pair of antisites. The distances that shorten by 0.4 Å or more, to under 3.6 Å, are 2 S–Ta from 3.36 to 2.37 Å, 1 S–Ta from 2.89 to 2.41 Å, 1 S–Ta from 3.35 to 2.49 Å, 1 S–Ta from 4.42 to 2.67 Å, 1 Ta–Ta from 4.67 to 3.42 Å, 1 S–S from 3.94 to 3.17 Å and 3 more, which may include new bonds. Besides, 2 S and 1 Ta move by 0.9 to 2.0 Å.", "It has a moment of 0.85 μB.", "A learned potential (PET-OMat) gave DFT its first guesses, and found no other low minimum by pushing the atoms around this pair, leaving aside any in which it goes back. Also relaxed: S7–Ta1 (2.52 Å), 0.12 eV higher; S5–Ta2 (2.49 Å), 1.98 eV higher; S8–Ta2 (5.36 Å) from a pushed guess, 2.69 eV higher; S2–Ta3 (2.53 Å), 2.88 eV higher; S8–Ta2 (5.54 Å), 3.02 eV higher; S2–Ta3 (5.37 Å), 3.46 eV higher; S8–Ta2 (5.68 Å), 3.52 eV higher; S1–Ta3 (2.53 Å), 3.54 eV higher; S8–Ta2 (5.36 Å) from its first guess, 3.70 eV higher. Part of that comparison is only on the relaxation's coarser k-points. S8–Ta2 (2.51 Å), S2–Ta2 (2.56 Å), S3–Ta3 (2.76 Å) and S5–Ta3 (2.77 Å) don't count, since on relaxing one of the two atoms goes back to its own site. Further pairs were relaxed only with that potential, which puts S3–Ta1 (2.49 Å), S4–Ta3 (2.45 Å), S8–Ta3 (4.54 Å) and 32 more higher, though it can misrank them. The relaxation kept any symmetry that the pair has, which may be all that stops its atoms from going back."]}, "run_times": {"this_property": ["The learned potential PET-OMat, relaxations of a supercell with an antisite pair, 2 runs (72 atoms): 50 s (9 defect positions) and 1.9 min (39 defect positions) on 16 vCPUs (Intel Xeon).", "r²SCAN+rVV10 relaxation in a fixed cell, 22 runs (72 atoms, 15 k-points): from 76 s (7 steps) to 7.6 min (29 steps) on 16 vCPUs, summing to 68 min.", "r²SCAN+rVV10 single point, 26 runs: from 11 s (24 atoms, 45 k-points) to 2.5 min (72 atoms, 15 k-points, spin-polarised) on 16 vCPUs, summing to 39 min.", "r²SCAN+rVV10 single point, 3 runs (72 atoms, 100 k-points, spin-polarised): 4.5 to 5.9 min each on 32 vCPUs (AMD EPYC), summing to 16 min.", "Together these used 37 vCPU-hours.", "Its runs, timed or not, include those on the perfect crystal."]}}